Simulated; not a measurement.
{"formula": "BaF2", "space_group": "P6_3/mmc", "property": "infrared spectrum", "method": {"name": "r²SCAN, from the harmonic vibrations at Γ and the Born charges", "program": "dft", "known_error": "In our tests of r²SCAN on 200 measured infrared and Raman lines of 41 crystals, half of the frequencies were within 1.6% and nine in ten within 7%, soft ones worst, but no intensity was compared with a measurement."}, "notes": ["By symmetry, the optical modes are 2E2g, seen in Raman spectra alone; 2A2u + 2E1u, seen in infrared spectra alone; and 2B1g + B2u + E2u, seen in neither.", "Only a few kinds of bond are examined in naming a mode's motion, so it may also stretch others.", "The lines are at their harmonic, transverse frequencies, and a negative one is imaginary. Stability away from Γ wasn't calculated. Intensities are areas, averaged over directions and for a mole of the formula as it's written. A relative one has the largest as 100, and is null where symmetry forbids the line. Brackets give the direction of the field that is absorbed. Only the main shares of the kinetic energy are given.", "The remaining notes are on the crystal's structure and ground state.", "A real form can lie above another if it is made at high pressure or temperature. DFT can also misrank two forms, as r²SCAN puts rutile above anatase, and hcp Co above bcc.", "The gap of a halide in r²SCAN is typically 25 to 35% too narrow, by our tests."], "caution": "Some of these results are doubtful; see the notes after them.", "values": {"infrared_active_lines": 4, "strongest_line_cm-1": null, "as_calculated_for_the_unstable_structure": {"strongest_line_cm-1": 127, "its_intensity_km_per_mol": 395, "total_intensity_km_per_mol": 725, "highest_polar_longitudinal_frequency_cm-1": 404, "lines": [{"frequency_cm-1": -38, "symmetry": "A2u (∥ c)", "relative_intensity": 40, "raman_active": false, "kinetic_energy": "F 80%, Ba 20%", "motion": "stretches Ba–F"}, {"frequency_cm-1": 78, "symmetry": "E2g", "relative_intensity": null, "raman_active": true, "kinetic_energy": "Ba 94%"}, {"frequency_cm-1": 84, "symmetry": "B1g", "relative_intensity": null, "raman_active": false, "kinetic_energy": "F 61%, Ba 39%", "motion": "stretches Ba–F"}, {"frequency_cm-1": 127, "symmetry": "E1u (⊥ c)", "relative_intensity": 100, "raman_active": false, "kinetic_energy": "F 84%, Ba 16%", "motion": "stretches Ba–F"}, {"frequency_cm-1": 132, "symmetry": "E2u", "relative_intensity": null, "raman_active": false, "kinetic_energy": "F 100%", "motion": "stretches Ba–F"}, {"frequency_cm-1": 145, "symmetry": "B1g", "relative_intensity": null, "raman_active": false, "kinetic_energy": "Ba 61%, F 39%"}, {"frequency_cm-1": 160, "symmetry": "A2u (∥ c)", "relative_intensity": 4, "raman_active": false, "kinetic_energy": "F 98%"}, {"frequency_cm-1": 268, "symmetry": "B2u", "relative_intensity": null, "raman_active": false, "kinetic_energy": "F 100%"}, {"frequency_cm-1": 308, "symmetry": "E2g", "relative_intensity": null, "raman_active": true, "kinetic_energy": "F 94%"}, {"frequency_cm-1": 321, "symmetry": "E1u (⊥ c)", "relative_intensity": 40, "raman_active": false, "kinetic_energy": "F 94%"}]}}, "structure": {"cell": {"a": 4.403, "c": 6.009}, "sites": [["Ba", "2c", "1/3", "2/3", 0.25], ["F", "2a", 0, 0, 0], ["F", "2d", "1/3", "2/3", 0.75]], "relaxed_in": "r²SCAN", "starting_structure": "a calculated one from the Materials Project"}, "ground_state": {"method": "r²SCAN", "program": "dft", "energy_above_hull_meV_per_atom": 95, "magnetic_order": "none"}, "notes_on_the_results": {"notes": ["No line or strength counts as a value, since the structure is unstable.", "The Born charges, as means over directions and each element's atoms, are 2.70 for Ba and −1.35 for F.", "An imaginary frequency means that in r²SCAN the crystal would distort along that vibration. Moving the atoms along the vibration at 38i cm⁻¹ would lower the space group to P6_3mc.", "The remaining notes are on the crystal's structure and ground state.", "The crystal lies 95 meV per atom above another structure of this formula, a measured one (COD 9009004) in space group Fm-3m."]}, "run_times": {"this_property": ["r²SCAN DFPT Γ-point phonons, permittivity and Born charges with their ground state (6 atoms, 100 k-points, further k-points of its own for the field's response): 17 s on 4 vCPUs (AMD EPYC)."]}}